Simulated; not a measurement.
{"formula": "Sc4In2O9", "space_group": "P-3c1", "property": "point defect", "of": {"defect": "Zr on Sc's site", "site": ["Sc", "4d", "1/3", "2/3", 0.022]}, "method": {"name": "HSE06 supercell at one k-point, with the atoms held where r²SCAN left them after a search in PBEsol, and corrected for its size", "program": "VASP 6.6.1, with our DFT code for the band gap and the permittivities, and pydefect 0.10.1 for the correction"}, "notes": ["Charges from +1 to −1 were calculated, in a supercell of 120 atoms whose images lie 10.8 Å apart. There, at one mean-value k-point, away from Γ, VASP relaxed twelve defect structures with PBEsol, and then, with r²SCAN, the best at each charge that the defect held. A relaxation stops, often at its first step in the second functional, once it is predicted to gain under 4 meV more in the first or 8 meV in the second, and that gain is counted. One that runs out of steps may have up to 50 meV left. The size correction (after Kumagai and Oba) uses a static permittivity of 15.8 to 17.3 by axis. Of two sites it is on the one that is lowest at a charge of +1, by 0.08 eV in PBEsol. Its other charges were started only there, and on another site its levels may differ.", "VASP then ran HSE06 on four of the defect's structures and on the perfect cell, with the atoms held. Those are the states that were stable in r²SCAN or might become so, with any other spin that lay lowest in PBEsol but that neither of the two could hold, and the hybrid hasn't tested any other charge. The valence-band top is the perfect cell's highest level, moved by r²SCAN's step from its k-point to the true top, and the gap of 5.4 eV is HSE06's by our DFT code.", "Where Zr has a partly filled d or f shell, its levels are less sure, since its structures and spins come from semilocal functionals, and a hybrid too can misplace such a shell.", "Each charge's spin was chosen at a k-point that splits degenerate levels, and in PBEsol unless another came close there, so a higher one may be the true one. Only the nearest neighbours are listed, so longer bonds may be left out.", "The remaining notes are on the crystal's structure and ground state.", "The gap in r²SCAN is typically 20 to 30% too narrow, by our tests."], "caution": "Some of these results are doubtful; see the notes after them.", "structure": {"cell": {"a": 5.382, "c": 14.412}, "sites": [["Sc", "4d", "1/3", "2/3", 0.022], ["Sc", "4d", "1/3", "2/3", 0.3116], ["In", "4c", 0, 0, 0.1426], ["O", "6f", 0.3069, 0, 0.25], ["O", "12g", 0.0339, 0.3764, 0.9177]], "relaxed_in": "r²SCAN", "starting_structure": "a calculated one from the Alexandria database"}, "values": {"host_band_gap_eV": 5.43, "stable_charges": null, "transition_levels": [{"charges": "+1/-1", "above_valence_band_eV": null, "below_conduction_band_eV": null}]}, "ground_state": {"method": "r²SCAN", "program": "our DFT code", "energy_above_hull_meV_per_atom": 45, "magnetic_order": "none"}, "notes_on_the_results": {"notes": ["As the Fermi level rises through the gap, the defect's charge seems to go from +1 to −1. (+1/−1) isn't settled: at a charge of 0, the study in r²SCAN, with self-interaction taken out, traps its electron, and the hybrid binds it less than that study does, and by under 0.6 eV if at all, on a structure from that study. Whatever that state's energy, the charges +1 and −1 cross 5.04 eV above the valence-band top and 0.38 eV below the conduction-band bottom, so the donor level is at least that deep. The charge of −1 may not be stable at all, since the state at a charge of 0 may lie lower.", "Counting from the valence-band top, the study from r²SCAN's energies, in the same gap, has (+1/0) at 4.87 eV; (0/−1) unsettled at 5.08 eV. That study's energy at a charge of 0 isn't plain r²SCAN's, whose self-interaction tends to spread a carrier. The trapped electron's energy is taken from its orbital, as calculated in the same structure without that carrier. Not all of that study's levels are settled.", "At a charge of +1, it has 6 O at 2.05 to 2.17 Å, where Sc had 6 O at 2.06 to 2.19 Å. At a charge of −1, it has 6 O at 1.96 to 2.21 Å, where Sc had 6 O at 2.06 to 2.19 Å.", "With self-interaction taken out, the study in r²SCAN traps an electron 0.56 eV from the conduction-band bottom, at a charge of 0. Methods can differ by half an eV or more on such a carrier, even on one structure.", "These further numbers aren't settled. A state at a charge of 0 isn't counted, since a carrier is bound less than in r²SCAN with its self-interaction taken out. If it is counted, then by HSE06's own states, at +1, 0 and −1, the metastable (+1/0) lies 0.11 eV below the conduction-band bottom.", "HSE06 often makes so wide a gap too narrow, by a few tenths of an eV or, in the widest, by over 2 eV, so levels may lie further from one edge or both than is given, and one just inside the true gap may be missed."], "on_the_method": {"known_error": "Twenty donors' levels were 0.13 eV from measured ones on average, but the eight deeper than 0.1 eV were 0.3 off and the worst 1.2."}}, "run_times": {"this_property": ["Our DFT code, r²SCAN single point (30 atoms, 36 k-points): 14 s on 4 vCPUs (Intel Xeon).", "Our DFT code, HSE06 single point (30 atoms, 36 k-points): 87 s on 16 vCPUs (AMD EPYC).", "Our DFT code, r²SCAN single point with band energies (30 atoms, 72 k-points, bands at 4 k-points): 19 s on 4 vCPUs (AMD EPYC).", "Our DFT code, r²SCAN DFPT Γ-point phonons, permittivity and Born charges with their ground state (30 atoms, 36 k-points, further k-points of its own for the field's response): 64 s on 16 vCPUs (AMD EPYC).", "pydefect, finite-size charge corrections, 19 runs: 2 to 3 s each on 4 vCPUs, summing to 47 s.", "Its runs, timed or not, include those on the perfect crystal, and the semilocal search for the defect's structures."]}}